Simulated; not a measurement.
{"formula": "V6Ru5Rh", "space_group": "C2/m", "property": "orbital make-up of the electronic states", "method": {"name": "r²SCAN, with Löwdin's projections of the states", "program": "our DFT code", "known_error": "In our tests on 61 crystals, our DFT code and VASP agreed within 0.05 eV on a centre and 1 point on a share nine times in ten, but another choice of orbitals often changes a share by 10 to 60% of itself, and typically moves a centre by 0.1 eV, or by 0.3 for an early metal's d and 0.7 for a metal's p."}, "notes": ["Our DFT code projects the states on free atoms' orbitals, made orthogonal by Löwdin's method, and our own script averages over energy, so counts and shares are approximate.", "A shell's centre is the mean energy of the middle 80% of its filled states, over all its element's atoms, and its marks are the means around their 10% and 90% points. Its count includes its share of the bonds, so a formally empty shell has one too.", "Energies are from the Fermi level, and states are counted down to −12 eV, or −17 for V 3d. A shell may have gaps between its marks, so its centre is a mean and needn't be a level. Weight in a distant band can pull a mark far out, and the centre too.", "Densities of states are of both spins, and are converged to about 5%, except beside narrow peaks and in dips. Those at the Fermi level are averaged over about 0.1 eV, so beside a steep edge they take in its tail.", "The rest of the states lies in shells that aren't named, such as most elements' outer s, or in no orbital, as between the atoms. Most metals' empty p shells aren't projected on, so their neighbours' counts and shares take in part of that weight.", "The remaining notes are on the crystal's structure and ground state.", "r²SCAN can give a metal moments that are too large, or that the real one lacks, and can choose the wrong order."], "structure": {"cell": {"a": 13.298, "b": 5.769, "c": 4.339, "beta": 103.83}, "sites": [["V", "4g", 0, 0.2466, 0], ["V", "8j", 0.1773, 0.2495, 0.632], ["Ru", "2c", 0, 0, 0.5], ["Ru", "4i", 0.157, 0, 0.1118], ["Ru", "4i", 0.3445, 0, 0.888], ["Rh", "2d", 0, 0.5, 0.5]], "relaxed_in": "r²SCAN", "starting_structure": "a calculated one from the Alexandria database"}, "values": {"filled_shells": {"V 3d": {"electrons_per_atom": 3.8, "centre_eV": -2.56, "lower_mark_eV": -4.8, "upper_mark_eV": -0.5}, "Ru 4d": {"electrons_per_atom": 7.3, "centre_eV": -3.25, "lower_mark_eV": -5.0, "upper_mark_eV": -1.3}, "Rh 4d": {"electrons_per_atom": 8.2, "centre_eV": -3.62, "lower_mark_eV": -5.2, "upper_mark_eV": -1.6}}, "states_at_the_fermi_level_per_eV_per_atom": 0.55, "mean_states_per_eV_per_atom_in_ranges_from_the_fermi_level": {"−1.5 to 0 eV": 0.76, "−0.3 to 0 eV": 0.48, "0 to 0.3 eV": 0.93, "0 to 1.5 eV": 1.59}, "shares_at_the_fermi_level_percent": {"V 3d": 66, "Ru 4d": 17, "Rh 4d": 8, "the rest": 9}, "states_at_the_fermi_level_per_eV_per_atom_of_its_element": {"V 3d": 0.74, "Ru 4d": 0.22, "Rh 4d": 0.53}}, "ground_state": {"method": "r²SCAN", "program": "our DFT code", "energy_above_hull_meV_per_atom": 27, "magnetic_order": "antiferromagnetic"}, "notes_on_the_results": {"notes": ["Within 1.5 eV of the Fermi level the density of states, per eV and atom and averaged over about 0.1 eV, is highest (2.04) at +0.95 eV. Within 1.5 eV of the Fermi level it is lowest (0.45) at −0.10 eV."]}, "run_times": {"this_property": ["Our DFT code, r²SCAN single point with density of states (24 atoms, 245 k-points, 1,521-point k-mesh for the density of states, spin-polarised): 4.3 min on 16 vCPUs (AMD EPYC)."]}}